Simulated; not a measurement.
{"formula": "MgZrRuRh", "space_group": "P4mm", "property": "orbital make-up of the electronic states", "method": {"name": "r²SCAN, with Löwdin's projections of the states", "program": "our DFT code", "known_error": "In our tests on 61 crystals, our DFT code and VASP agreed within 0.05 eV on a centre and 1 point on a share nine times in ten, but another choice of orbitals often changes a share by 10 to 60% of itself, and typically moves a centre by 0.1 eV, or by 0.3 for an early metal's d and 0.7 for a metal's p."}, "notes": ["Our DFT code projects the states on free atoms' orbitals, made orthogonal by Löwdin's method, and our own script averages over energy, so counts and shares are approximate.", "A shell's centre is the mean energy of the middle 80% of its filled states, over all its element's atoms, and its marks are the means around their 10% and 90% points. Its count includes its share of the bonds, so a formally empty shell has one too.", "Energies are from the Fermi level, and states are counted down to −12 eV, or −17 for Zr 4d. A shell may have gaps between its marks, so its centre is a mean and needn't be a level. Weight in a distant band can pull a mark far out, and the centre too.", "Densities of states are of both spins, and are converged to about 5%, except beside narrow peaks and in dips. Those at the Fermi level are averaged over about 0.1 eV, so beside a steep edge they take in its tail.", "The rest of the states lies in shells that aren't named, such as most elements' outer s, or in no orbital, as between the atoms. Most metals' empty p shells aren't projected on, so their neighbours' counts and shares take in part of that weight."], "values": {"filled_shells": {"Zr 4d": {"electrons_per_atom": 2.9, "centre_eV": -2.56, "lower_mark_eV": -4.0, "upper_mark_eV": -0.7}, "Ru 4d": {"electrons_per_atom": 7.6, "centre_eV": -1.8, "lower_mark_eV": -3.5, "upper_mark_eV": -0.6}, "Rh 4d": {"electrons_per_atom": 8.6, "centre_eV": -2.39, "lower_mark_eV": -3.8, "upper_mark_eV": -0.9}}, "states_at_the_fermi_level_per_eV_per_atom": 0.43, "mean_states_per_eV_per_atom_in_ranges_from_the_fermi_level": {"−1.5 to 0 eV": 1.11, "−0.3 to 0 eV": 0.47, "0 to 0.3 eV": 0.36, "0 to 1.5 eV": 0.3}, "shares_at_the_fermi_level_percent": {"Rh 4d": 24, "Ru 4d": 24, "Zr 4d": 22, "the rest": 30}, "states_at_the_fermi_level_per_eV_per_atom_of_its_element": {"Zr 4d": 0.38, "Ru 4d": 0.41, "Rh 4d": 0.42}}, "structure": {"cell": {"a": 3.217, "c": 6.254}, "sites": [["Mg", "1a", 0, 0, 0], ["Zr", "1a", 0, 0, 0.4933], ["Ru", "1b", 0.5, 0.5, 0.2518], ["Rh", "1b", 0.5, 0.5, 0.7532]], "relaxed_in": "r²SCAN", "starting_structure": "a calculated one from the Alexandria database"}, "ground_state": {"method": "r²SCAN", "program": "our DFT code", "energy_above_hull_meV_per_atom": 51, "magnetic_order": "none"}, "notes_on_the_results": {"notes": ["Within 1.5 eV of the Fermi level the density of states, per eV and atom and averaged over about 0.1 eV, is highest (1.70) at −0.80 eV. Within 1.5 eV of the Fermi level it is lowest (0.20) at +0.80 eV."]}, "run_times": {"this_property": ["Our DFT code, r²SCAN single point with density of states (4 atoms, 726 k-points, 4,400-point k-mesh for the density of states): 29 s on 4 vCPUs (AMD EPYC)."]}}